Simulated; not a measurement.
{"formula": "Sr2Si", "space_group": "Pnma", "property": "doping limits", "method": {"name": "r²SCAN supercells of the charged native defects, at one k-point, corrected for their size, and set against HSE06's band edges", "program": "VASP 6.6.1, with our DFT code for the band edges and the permittivity, and pydefect 0.10.1 for the correction", "known_error": "Where two crystals' limits differed by 0.75 eV or more, the one with the lower value had reached the higher measured carrier density in 26 of 26 p-type pairs, mostly against three oxides, and 36 of 47 n-type ones, and in wide gaps the limits can be too hopeful by 0.7 eV or more."}, "notes": ["The limits are from vacancies of Sr and Si; interstitial Sr and Si; the antisites Si on Sr and Sr on Si. Net charges are in brackets, with any spin. With its electrons paired, each is taken at its usual charges, or, if it has none, at growing charges of both signs, up to one that is too great for it, and beyond 4 only as far as its ions' full charges lead. Unpaired electrons are tried where one of those states has a level for them. A listed state needn't be the defect's stable one anywhere in the gap, and at a high charge may include carriers that the host traps beside it. The supercell has 48 atoms, and its images lie 12.6 Å apart. There, at one mean-value k-point, away from Γ, VASP relaxed 81 defect structures with PBEsol, and then, with r²SCAN, each defect's best at each charge that it held. A relaxation stops, often at its first step in the second functional, once it is predicted to gain under 4 meV more in the first or 8 meV in the second, and that gain is counted. One that runs out of steps may have up to 50 meV left. The size correction (after Kumagai and Oba) uses a static permittivity of 22 to 26 by axis.", "A limit is the Fermi level at which the first of these native defects costs nothing, and says nothing of whether a dopant dissolves or is shallow."], "structure": {"cell": {"a": 8.132, "b": 5.142, "c": 9.58}, "sites": [["Sr", "4c", 0.0187, 0.25, 0.1739], ["Sr", "4c", 0.1506, 0.25, 0.5785], ["Si", "4c", 0.2532, 0.25, 0.8985]], "relaxed_in": "r²SCAN", "starting_structure": "a measured one from the Crystallography Open Database"}, "values": {"host_band_gap_eV": 0.82, "p_type_limit_above_valence_band_eV": -0.03, "n_type_limit_below_conduction_band_eV": -0.65, "growth_for_these_limits": "the best for each doping"}, "ground_state": {"method": "r²SCAN", "program": "our DFT code", "energy_above_hull_meV_per_atom": 0, "magnetic_order": "none"}, "notes_on_the_results": {"notes": ["Aligned by the mean electrostatic potential, HSE06's valence-band top lies 0.21 eV below r²SCAN's, and its conduction-band bottom 0.01 eV below r²SCAN's, whose gap is 0.62 eV with the supercell's settings. The chemical potentials are bounded by the crystal's competing phases, calculated in our DFT code with r²SCAN at 0 K. Any lower form of its own formula is ignored.", "p-type limit: −0.03 eV, counted from the valence-band top into the gap, and so inside the band. Only with the Fermi level there would the Si vacancy (2+) cost nothing. By HSE06's edges that is too near the edge to tell whether p-type doping is hindered. This is in the growth that favours p-type doping most, with chemical potentials, counted from the elements at 0 K, of −0.29 eV for Sr and −0.80 eV for Si, in equilibrium with solid SrSi from the Materials Project.", "In that growth, with the Fermi level at the valence-band top, the formation energies, in the order in which the donors would pin it, are 0.07 eV for the Si vacancy (2+), 0.32 eV for the Si vacancy (3+, spin 1/2), 1.67 eV for Sr on Si (4+), 1.74 eV for interstitial Si (4+), 0.89 eV for interstitial Si (2+), 1.67 eV for interstitial Si (3+, spin 1/2), 1.70 eV for Sr on Si (3+, spin 1/2), 1.25 eV for Si on Sr (2+), 0.67 eV for the Si vacancy (+, spin 1/2), 1.37 eV for interstitial Sr (2+), 2.18 eV for Sr on Si (2+, spin 1), 1.20 eV for interstitial Si (+, spin 1/2), 1.66 eV for Si on Sr (+, spin 1/2) and 3.02 eV for Sr on Si (+, spin 1/2). Where a defect costs more at a greater charge, by these energies it never takes that charge with the Fermi level in the gap. Around the Si vacancy (2+), its 9 nearest Sr (at first 3.18 to 3.83 Å away) move by up to 0.3 Å outwards and 0.1 Å inwards.", "n-type limit: −0.65 eV, counted from the conduction-band bottom into the gap, and so inside the band. Only with the Fermi level there would the Sr vacancy (2−) cost nothing. This is in the growth that favours n-type doping most, with chemical potentials, counted from the elements at 0 K, of 0.00 eV for Sr and −1.39 eV for Si, in equilibrium with elemental Sr.", "In that growth, with the Fermi level at the conduction-band bottom, the formation energies, in the order in which the acceptors would pin it, are 1.30 eV for the Sr vacancy (2−), 3.38 eV for Si on Sr (4−), 3.13 eV for Si on Sr (3−, spin 1/2), 2.19 eV for interstitial Si (2−), 3.09 eV for Si on Sr (2−), 2.15 eV for interstitial Si (−, spin 1/2) and 3.42 eV for Si on Sr (−, spin 1/2). Where a defect costs more at a greater charge, by these energies it never takes that charge with the Fermi level in the gap. Around the Sr vacancy (2−), its 5 nearest Si (at first 3.26 to 3.83 Å away) move about 0.25 Å outwards, and its 5 nearest Sr (at first 3.76 to 3.85 Å away) move about 0.35 Å inwards.", "The Si vacancy (4+), Si on Sr (4+), Si on Sr (3+), Sr on Si (6+) and Sr on Si (5+) are left out, since each doesn't hold that charge here, and takes electrons from the valence band or from distant atoms. The Si vacancy (4−), the Si vacancy (2−), the Si vacancy (3−), the Si vacancy (−), interstitial Si (4−), interstitial Si (3−), Si on Sr (6−), Si on Sr (5−), Sr on Si (2−) and Sr on Si (−) are left out, since each doesn't hold that charge here, and gives electrons to the conduction band or to distant atoms. Whether a defect holds a charge was tested only in PBEsol or r²SCAN, so a state that is left out might be held with the Fermi level between r²SCAN's band edge and HSE06's. The p-type limit lies beyond r²SCAN's own band edge, so such a state could pin the Fermi level sooner. One of the runs for Si on Sr (2−) gave no usable energy, so a cheaper form may have been missed. A hole or an electron in a wide orbital that is made of a band's own states is taken to move with that band's edge from r²SCAN to HSE06. The formation energies above include that change, which is 0.21 eV for the Si vacancy (3+, spin 1/2), −0.01 eV for Sr on Si (+, spin 1/2) and 0.21 eV for Si on Sr (−, spin 1/2).", "The remaining notes are on the crystal's structure and ground state.", "At its size, the gap in r²SCAN is typically 20 to 40% too narrow, by our tests, and can be under half the real one."]}, "run_times": {"this_property": ["Our DFT code, r²SCAN single point (12 atoms, 24 k-points): 4 s on 4 vCPUs (Intel Xeon 6975P-C).", "Our DFT code, HSE06 single point with band energies (12 atoms, 54 k-points, bands at 3 k-points): 86 s on 32 vCPUs (AMD EPYC).", "Our DFT code, r²SCAN single point with band energies (12 atoms, 54 k-points, bands at 4 k-points): 6 s on 4 vCPUs (AMD EPYC 9R45).", "Our DFT code, r²SCAN DFPT Γ-point phonons, permittivity and Born charges with their ground state (12 atoms, 108 k-points, further k-points of its own for the field's response): 5.6 min on 4 vCPUs (Intel Xeon 6975P-C).", "pydefect, finite-size charge corrections, 105 runs: 1 to 3 s each on 4 vCPUs (AMD EPYC), summing to 3.6 min.", "Its runs, timed or not, include those on the perfect crystal, and any on an element, but not those behind its hull of competing phases."]}}